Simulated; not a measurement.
{"material": "A free film of α (corundum, R-3c) Al2O3 with (0001) faces, 8 layers of cations thick, at its crystal's own lattice, with 1 × (HF taken up) on each face of the cell", "series": ["A free film of α (corundum, R-3c) Al2O3 with (0001) faces, 8 layers of cations thick, at its crystal's own lattice, with both faces ended alike. What changes is the ending.", "A free film of α (corundum, R-3c) Al2O3 with (0001) faces, 8 layers of cations thick, at its crystal's own lattice, with n × (HF taken up) on each face of the cell. What changes is the number n."], "method": "Plane-wave PAW DFT in VASP 6.6.1, with static nuclei and a 600 eV cutoff, on a neutral periodic film of Al16O24H2F2 with 14 Å of vacuum and a dipole correction. It was cut from the crystal's r²SCAN+rVV10 structure (indexed on a cell of 4.750, 4.750 and 12.963 Å at 90.0°, 90.0° and 120.0°), with a face of 4.750 × 4.750 Å at 60.0°. Energies are on a 3×3 k-mesh. Levels are on a 4×4 one with Γ, which can miss a band's edge, and so are HSE06's energies, as differences from r²SCAN+rVV10's. One-shot HSE06 is HSE06's energy and levels on r²SCAN+rVV10's orbitals, without self-consistency. There is no vibrational energy, substrate or electrode. The learned potential PET-MAD, with an electrostatic term of ours, relaxed 1248 arrangements of a face on 3 cuts of the crystal, with the inside held, and then 44 whole films. With its steps, r²SCAN+rVV10 relaxed 1 structure. No larger cell was searched, and no other phase unless the film fell into it. Every atom was free, with no symmetry. The other functionals' values are single points on that structure and on its crystal's. By our own marks, a film keeps its phase if at most a twentieth of its middle layers' bonds break, as few are new, and as vectors they lie within 0.35 Å of the crystal's on average. A bond that moves by over 1.2 Å counts as broken.", "known_errors": ["We have no measured energy for this sort of ending.", "The crystals' ionisation energies in HSE06, one-shot or self-consistent, against 9 from photoemission on oxides and GaN: 7% off on average (our mark is 10%), and 3 are too large in size; the changes between them are 71% off (mark 50%), and 24 of 27 go the right way. This missed our marks.", "A search with twice the effort, from another seed, found a lower form, by over 0.02 J/m², in 3 of 34 films with an ending or moved ions that keep their phase. The largest gain was 0.09 J/m², or 8% of their mean surface energy.", "The records give the forms so found, but a film with no such start may have missed as much.", "With hydrogen on the faces, the levels depend on which of several nearly tied arrangements is lowest. In 33 of our first 94 watered films with several forms, those within 0.1 eV of each other differed by over 0.5 eV in the vacuum's step, and by up to 1.9 eV, or 30% of an ionisation energy.", "In PBEsol, Quantum ESPRESSO's energies for each area differ from VASP's by 1.1% on average, in 82 of our bare films.", "On average over the 27 of our bare Al2O3 films that had both, one-shot HSE06 differs from self-consistent HSE06 by 0.2% in the energy for each area, +0.06 eV (+0.8%) in the ionisation energy and -0.01 eV (-0.2%) in the gap."], "thickness_at_the_crystal's_density_nm": 1.73, "r²SCAN+rVV10_phase": "Of the 72 bonds that its middle has as cut, it has broken 0, and it has made 0 new. As vectors they lie 0.03 Å from the crystal's. The coordination there is 5.8. So it keeps its phase.", "energies": {"about": "The film's energy over that of its crystal and the gases, for the area of its two faces, so it's their mean. The cell takes up 2 HF, as free molecules at 0 K.", "surface_energy_J_per_m2": {"r²SCAN+rVV10": 0.292, "r²SCAN": 0.116, "PBEsol": 0.207, "LDA": 0.196, "one-shot HSE06": 0.09, "spread_as_percent_of_the_main_value": 69}, "the_compound's_usual_phase": "α (corundum, R-3c)", "the_film's_energy_over_that_phase's_crystal_and_the_gases_meV_per_cation": {"r²SCAN+rVV10": 44.4, "r²SCAN": 17.7, "PBEsol": 31.6, "LDA": 29.9, "one-shot HSE06": 13.7}, "coverage": "5.12 × (HF taken up) per nm²", "energy_of_the_change_from_the_bare_film_eV": {"for": "each (HF taken up)", "r²SCAN+rVV10": -2.267, "r²SCAN": -2.197, "PBEsol": -2.007, "LDA": -2.232, "one-shot HSE06": -2.018, "methods_agree_on_the_sign": "yes"}}, "r²SCAN+rVV10_stress": {"about": "The film's stress beyond its crystal's, as the mean of its two faces. It's positive where a face would shrink, and x is along the cell's first axis.", "surface_stress_N_per_m": {"xx": -3.1, "yy": -2.0, "xy": 0.43}}, "levels_eV": {"the_top's_vacuum_over_the_bottom's": {"r²SCAN+rVV10": 0.0, "r²SCAN": 0.0, "PBEsol": 0.0, "LDA": 0.0}, "about_the_edges": "Against the vacuum beside each face. The film's own edges are its last filled and first empty levels, wherever in the film they lie. The crystal's edges are those of the bulk, placed by the mean potential at the middle layers' cations, so they leave out surface states and confinement.", "the_film's_own_edges": {"r²SCAN+rVV10": {"top": {"ionisation_energy": 9.52, "electron_affinity": 3.18}, "bottom": {"ionisation_energy": 9.52, "electron_affinity": 3.18}, "gap": 6.33}, "one-shot HSE06": {"top": {"ionisation_energy": 10.39, "electron_affinity": 2.97}, "bottom": {"ionisation_energy": 10.39, "electron_affinity": 2.98}, "gap": 7.41}}, "the_crystal's_edges": {"r²SCAN+rVV10": {"top": {"ionisation_energy": 9.75, "electron_affinity": 2.56}, "bottom": {"ionisation_energy": 9.75, "electron_affinity": 2.56}, "gap": 7.19}, "one-shot HSE06": {"top": {"ionisation_energy": 10.56, "electron_affinity": 2.42}, "bottom": {"ionisation_energy": 10.56, "electron_affinity": 2.43}, "gap": 8.14}}, "change_in_the_crystal's_ionisation_energy_from_the_bare_film_as_the_faces'_mean": {"r²SCAN+rVV10": 2.98, "one-shot HSE06": 2.98, "methods_agree_on_the_sign": "yes"}}, "r²SCAN+rVV10_structure": {"about": "Coordinations are Hoppe's effective ones, with their weighted bond lengths. An anion's charge is Bader's, with its hydrogens'. A face's anions are those down to 1.2 Å under its outer layer of cations. As cut, each layer has cations at more than one height, and the spacings are between the layers' mean heights, not between single planes.", "space_group_within_0.05_A": "P1", "its_cut_leaves_two_like_faces": true, "the_crystal": {"coordination": 5.8, "bond_A": 1.899, "bader_charge_e": 2.52, "anions": ["6 O on 4 cations at 1.91 Å, -1.68 e"]}, "layers_of_cations_from_the_top": {"coordination": [4.8, 5.8, 5.8, 5.8, 5.8, 5.8, 5.8, 4.8], "bond_A": [1.81, 1.899, 1.899, 1.898, 1.898, 1.899, 1.899, 1.81], "bader_charge_e": [2.5, 2.52, 2.52, 2.52, 2.52, 2.52, 2.52, 2.5]}, "spacings_between_them_A": [1.986, 2.212, 2.158, 2.156, 2.157, 2.212, 1.986], "their_changes_from_the_crystal's_percent": [-8.1, 2.4, -0.1, -0.2, -0.2, 2.4, -8.1], "each_face's_anions_and_any_foreign_ones_inside": {"top": ["1 F on 1 cation at 1.64 Å, -0.85 e", "2 O on 3 cations at 1.80 Å, -1.65 e", "1 OH on 3 cations at 1.94 Å, -0.86 e"], "bottom": ["1 F on 1 cation at 1.64 Å, -0.85 e", "2 O on 3 cations at 1.80 Å, -1.65 e", "1 OH on 3 cations at 1.95 Å, -0.86 e"]}, "cell_A": [[4.75, 0.0, 0.0], [2.375, 4.113, 0.0], [0.0, 0.0, 33.7]], "fractional_positions": {"F": "0.9979 0.9998 0.7922; 0.9964 0.9996 0.2078", "H": "0.4716 0.5892 0.7511; 0.4076 0.0630 0.2489", "Al": "0.9658 0.0163 0.7436; 0.3246 0.3166 0.6976; 0.6743 0.6627 0.6880; 0.9965 0.0004 0.6353; 0.3331 0.3337 0.6207; 0.6650 0.6661 0.5713; 0.9990 0.9992 0.5569; 0.3318 0.3333 0.5071; 0.6651 0.6666 0.4929; 0.9986 0.9998 0.4431; 0.3315 0.3328 0.4287; 0.6636 0.6686 0.3793; 0.9968 0.9988 0.3647; 0.3341 0.3392 0.3120; 0.6802 0.6433 0.3024; 0.9803 0.9845 0.2565", "O": "0.3405 0.6533 0.7271; 0.6480 0.9845 0.7231; 0.9730 0.3476 0.7223; 0.0278 0.6387 0.6608; 0.6334 0.3373 0.6602; 0.3353 0.0142 0.6600; 0.9987 0.3063 0.5963; 0.6925 0.9994 0.5962; 0.3032 0.6934 0.5958; 0.6654 0.3598 0.5321; 0.3589 0.9730 0.5320; 0.9710 0.6664 0.5320; 0.3317 0.6391 0.4680; 0.0251 0.3335 0.4679; 0.6381 0.0269 0.4679; 0.3040 0.9984 0.4042; 0.9980 0.6938 0.4038; 0.6912 0.3068 0.4037; 0.9828 0.3515 0.3400; 0.6597 0.9728 0.3398; 0.3584 0.6685 0.3393; 0.6491 0.3229 0.2777; 0.0123 0.6347 0.2770; 0.3435 0.9959 0.2729"}}, "run_times": ["a crystal's r²SCAN+rVV10 relaxation in VASP, with steps from PET-MAD (10 atoms): 409 s on 8 vCPUs (AMD EPYC).", "a search of the faces with the learned potential PET-MAD, 10 runs (40 to 44 atoms): 105 to 469 s each on 16 vCPUs (AMD EPYC, Intel Xeon).", "a film's r²SCAN+rVV10 relaxation in VASP, with steps from PET-MAD, 2 runs (40 to 44 atoms): 428 to 525 s each on 16 vCPUs (AMD EPYC, Intel Xeon).", "relaxations with the learned potential PET-MAD, 3 runs (40 to 44 atoms): 29 to 41 s each on 8 vCPUs (AMD EPYC, Intel Xeon).", "a film's single points in VASP, in r²SCAN+rVV10, r²SCAN, PBEsol and the LDA, with Bader's charges by critic2, 2 runs (40 to 44 atoms): 370 to 504 s each on 16 vCPUs (AMD EPYC).", "a film's one-shot HSE06 single point in VASP, after one in r²SCAN+rVV10, 2 runs (40 to 44 atoms): 547 to 786 s each on 16 vCPUs (AMD EPYC).", "a crystal's single points in VASP, in r²SCAN+rVV10, r²SCAN, PBEsol and the LDA, with Bader's charges by critic2, 2 runs (10 atoms): 139 to 185 s each on 8 vCPUs (AMD EPYC).", "a crystal's one-shot HSE06 single point in VASP, after one in r²SCAN+rVV10 (10 atoms): 135 s on 16 vCPUs (AMD EPYC).", "a crystal's one-shot HSE06 single point in VASP, after one in r²SCAN+rVV10 (10 atoms): 212 s on 8 vCPUs (AMD EPYC).", "a molecule's r²SCAN+rVV10 relaxation in VASP, and its single points in the other functionals (2 atoms): 496 s on 16 vCPUs (AMD EPYC)."]}